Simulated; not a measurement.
{"formula": "Na2PbHgCl6", "space_group": "R3", "property": "Bader charges", "method": {"name": "r²SCAN+rVV10, with Bader's analysis of the density", "program": "our DFT code", "known_error": "In our tests on over 100 crystals, our DFT code's and VASP's mean charges of an element differed by 0.01 e in the median, and by about 0.3 e at most, in perchlorates, where our DFT code's match a calculation with all the electrons."}, "notes": ["A Bader charge is not an oxidation state: in a salt it's usually smaller, and in an alloy it also counts how the atoms share the space.", "Our own script averages the atoms' charges, and gives any maximum of the density on a bond between two like atoms of a non-metal or metalloid to those atoms.", "The values leave out spin–orbit coupling.", "The remaining notes are on the crystal's structure and ground state.", "Without spin–orbit coupling, the gap in r²SCAN+rVV10 of a halide of Tl or Pb is typically about 10% too narrow.", "With spin–orbit coupling a gap in r²SCAN+rVV10 is usually too narrow, so it needn't be nearer the real one than the gap without."], "structure": {"cell": {"a": 6.968, "c": 18.745}, "sites": [["Na", "3a", 0, 0, 0], ["Na", "3a", 0, 0, 0.4965], ["Pb", "3a", 0, 0, 0.1998], ["Hg", "3a", 0, 0, 0.6969], ["Cl", "9b", 0.0144, 0.7112, 0.5991], ["Cl", "9b", 0.0215, 0.345, 0.7614]], "relaxed_in": "r²SCAN+rVV10", "starting_structure": "a calculated one from the Alexandria database"}, "values": {"mean_charges_e": {"Na": 0.88, "Pb": 1.34, "Hg": 0.98, "Cl": -0.68}, "mean_basin_volumes_Å3": {"Na": 9.1, "Pb": 24.4, "Hg": 20.3, "Cl": 32.8}}, "ground_state": {"method": "r²SCAN+rVV10", "program": "our DFT code", "energy_above_hull_meV_per_atom": 44, "magnetic_order": "none"}, "run_times": {"this_property": ["Our DFT code, r²SCAN+rVV10 single point with Bader charges (10 atoms, 162 k-points): 53 s on 4 vCPUs (Intel Xeon)."]}}